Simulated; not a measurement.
{"material": "amorphous Al₂O₃", "defect": "holes trapped by the film itself, singly and as a closed-shell pair", "method": "These results are calculated by density functional theory, in the hybrid HSE06 unless a key names another functional. The film is modelled by 6 periodic cells, with no surface, which were chosen from 8 for a low energy and a wide gap. First the learned potential PET-MAD-S 1.6 quenched them from the melt at about 60 K/ps, with springs to keep hot anions from pairing. r²SCAN then aged each by keeping whichever of over 100 local disturbances lowered it, and r²SCAN+rVV10 relaxed it to zero stress. Plain r²SCAN then relaxed its atoms once more. Each site is one cell, with the deepest trap that was found in it at each charge. A pair can lie elsewhere than a single carrier, or switch several bonds, so U needn't be one trap's. Our plane-wave PAW DFT code relaxed each charge at fixed volume and spin, first in r²SCAN (500 eV) from distorted starts and from the neighbouring charges' structures, and then in HSE06 (450 eV) from the best of those, at the k-point (¼, ¼, ¼), with Γ too for the band edges. Spin–orbit coupling and zero-point motion are left out. Charged cells have Kumagai and Oba's correction, and vertical levels that of Gake et al., both in our own code, with the film's dielectric constants from perturbation theory in r²SCAN, at Γ in one to three of its cells.", "known_error": "In our tests, mostly on vacancies, H and main-group guests in oxides and nitrides, a site's thermodynamic level in HSE06 moved by 0.05 eV in VASP at the same structures (root mean square), by 0.2 in a cell four times as large, and by 0.2 with 60% more starts, which moved a mean of six sites by 0.1. Most hardly moved, and a few by 1 eV or more. Those starts moved HSE06's vertical levels by 0.4 eV, and formation energies in both HSE06 and r²SCAN by 0.2, apart from two sites in Si₃N₄. Where we compared them, HSE06's gaps of such cells lay from about 1.5 eV under measured ones (SiO₂ and AlN) to about 1 over (Nb₂O₅), so whether a level near an edge is in a real film's gap isn't settled.", "check_against_measurements": "In HSE06, eleven vertical levels in amorphous oxides were 0.9 eV from measured absorption, photoemission and detrapping energies (root mean square), which misses our bar of 0.6, though an absorption also has the attraction that these leave out. The error in a change was 1.2 eV, against 2.1 for predicting none. HSE06's thermodynamic levels in two silicate glasses failed against redox potentials in melts: under 80% of pairs were in order, and changes were worse than predicting none. A melt compensates each charge and these cells don't, and the errors follow the defect's charge, by about 1 eV for each unit.", "definitions": "A level is the Fermi level at which two relaxed charges are equal in energy, whatever barrier lies between them. A vertical level keeps the atoms of its first charge, and has no attraction between electron and hole. Each method's edges are its own highest filled and lowest empty levels of the same cell with nothing added. They can be tail states, and they and the film's own traps can lie on the miscoordinated atoms that a fast quench leaves. U is the level at which a charge gains an electron less that at which it loses one. A carrier counts as spread if under about half of it lies in a sphere of 15 atoms' volume. So small a cell can't hold a shallow, hydrogen-like state. A state with no unpaired electron is spin-restricted. Each method has its own state of each charge, which is the lowest that it found, except that one with a spread carrier has to be 0.7 eV lower to count. Charges that weren't tried can be lower, as the film itself can trap further carriers. A bond is any contact within 0.45 Å of the covalent radii's sum that no third atom bridges at over 80°. An atom's spin or share is that in its Voronoi cell.", "charges_tried": ["+2", "+1", "0"], "site": "6 of 6", "the_host_cells_atoms_by_number_of_bonds_in_r2scan": {"Al": {"4": 23, "5": 18, "6": 3}, "O": {"2": 2, "3": 60, "4": 4}}, "structure_before_relaxing_made_from_the_r2scan_host": {"lattice_angstrom": [[10.379, -0.126, -0.168], [-0.122, 10.994, 0.298], [-0.164, 0.294, 10.325]], "positions_angstrom": {"Al1": [9.37, 5.5, 9.98], "Al2": [4.65, 4.14, 8.92], "Al3": [6.24, 9.67, 0.53], "Al4": [5.31, 1.0, 8.33], "Al5": [2.15, 4.43, 6.67], "Al6": [9.16, 10.41, 7.39], "Al7": [10.15, 7.38, 1.06], "Al8": [6.72, 7.25, 6.27], "Al9": [5.57, 5.66, 3.26], "Al10": [0.75, 8.6, 6.04], "Al11": [1.83, 10.7, 7.97], "Al12": [3.55, 9.36, 9.43], "Al13": [1.16, 7.33, 8.89], "Al14": [2.05, 1.73, 5.33], "Al15": [7.47, 1.43, 6.8], "Al16": [10.28, 11.08, 3.56], "Al17": [8.65, 8.2, 3.78], "Al18": [3.04, 5.98, 4.01], "Al19": [3.95, 3.55, 1.84], "Al20": [4.0, 6.62, 7.93], "Al21": [2.92, 0.42, 2.65], "Al22": [7.67, 2.97, 0.29], "Al23": [0.22, 1.63, 0.87], "Al24": [8.01, 4.48, 5.14], "Al25": [8.55, 0.62, 9.44], "Al26": [1.61, 8.7, 3.57], "Al27": [1.1, 4.72, 2.21], "Al28": [7.91, 8.29, 9.04], "Al29": [9.87, 2.8, 3.22], "Al30": [7.86, 5.78, 2.03], "Al31": [0.35, 6.05, 4.68], "Al32": [4.38, 8.55, 2.34], "Al33": [7.7, 0.39, 2.15], "Al34": [0.78, 10.07, 10.88], "Al35": [10.03, 5.36, 7.37], "Al36": [4.69, 3.72, 5.64], "Al37": [6.99, 10.04, 4.84], "Al38": [2.98, 2.4, 10.17], "Al39": [3.97, 9.02, 6.15], "Al40": [5.11, 0.81, 4.88], "Al41": [5.52, 6.89, 0.17], "Al42": [7.06, 4.31, 7.69], "Al43": [6.58, 2.65, 3.2], "Al44": [0.52, 2.28, 8.1], "O45": [4.55, 5.19, 4.71], "O46": [7.18, 8.22, 4.81], "O47": [6.41, 8.48, 9.95], "O48": [0.77, 9.97, 4.61], "O49": [6.97, 5.53, 6.29], "O50": [1.69, 1.3, 7.05], "O51": [0.57, 3.09, 1.83], "O52": [8.92, 2.34, 10.09], "O53": [8.6, 4.95, 8.4], "O54": [5.81, 9.51, 2.21], "O55": [10.44, 4.52, 3.46], "O56": [5.61, 1.06, 6.58], "O57": [8.2, 3.13, 3.87], "O58": [7.76, 3.13, 6.46], "O59": [5.17, 9.98, 5.28], "O60": [2.89, 7.78, 8.69], "O61": [2.81, 4.63, 2.67], "O62": [3.76, 3.77, 0.11], "O63": [8.71, 7.18, 10.12], "O64": [7.9, 10.87, 6.22], "O65": [0.64, 3.85, 7.33], "O66": [8.39, 4.48, 0.94], "O67": [7.63, 10.67, 0.83], "O68": [3.2, 5.08, 7.87], "O69": [5.5, 3.97, 2.48], "O70": [1.29, 2.3, 9.73], "O71": [0.74, 8.18, -0.24], "O72": [4.92, 7.58, 6.72], "O73": [1.93, 5.6, 5.42], "O74": [5.42, 2.56, 4.56], "O75": [4.33, 7.06, 3.25], "O76": [9.32, 1.2, 2.35], "O77": [6.41, 3.8, 9.38], "O78": [3.05, 9.62, 2.83], "O79": [6.94, 1.99, 1.59], "O80": [3.31, 0.85, 4.36], "O81": [7.06, 1.18, 8.53], "O82": [4.19, 8.06, 0.6], "O83": [9.46, 1.14, 7.66], "O84": [2.98, 3.16, 5.77], "O85": [8.5, 10.0, 3.59], "O86": [2.47, 8.45, 5.41], "O87": [6.21, 6.28, 1.62], "O88": [0.34, 5.85, 1.19], "O89": [2.14, 10.47, 9.74], "O90": [10.05, 7.63, 4.68], "O91": [1.61, 6.89, 3.4], "O92": [10.93, 8.78, 1.91], "O93": [3.58, 1.74, 1.61], "O94": [5.32, 3.91, 7.24], "O95": [10.02, 11.2, 10.48], "O96": [4.12, 2.17, 8.88], "O97": [3.39, 10.0, 7.56], "O98": [0.5, 5.73, 9.14], "O99": [4.87, 10.58, 9.69], "O100": [1.16, 11.48, 2.37], "O101": [6.63, 0.63, 3.67], "O102": [5.1, 6.08, 9.18], "O103": [7.79, 7.94, 7.4], "O104": [0.53, 7.24, 7.24], "O105": [0.4, 9.88, 7.29], "O106": [7.31, 5.49, 3.72], "O107": [0.53, 1.77, 4.43], "O108": [8.49, 9.93, 8.92], "O109": [8.81, 7.24, 2.33], "O110": [9.52, 5.26, 5.68]}}, "gap_in_hse06_ev": 5.28, "gap_in_r2scan_ev": 4.16, "levels": [{"charges": "+2/+1", "above_valence_edge_in_hse06_ev": 0.07, "below_conduction_edge_in_hse06_ev": 5.2, "above_valence_edge_in_r2scan_ev": -1.17}, {"charges": "+1/0", "above_valence_edge_in_hse06_ev": 0.41, "below_conduction_edge_in_hse06_ev": 4.86, "above_valence_edge_in_r2scan_ev": -0.21}, {"charges": "+2/0", "above_valence_edge_in_hse06_ev": 0.24, "below_conduction_edge_in_hse06_ev": 5.03, "above_valence_edge_in_r2scan_ev": -0.69}], "vertical_levels": [{"from_charge": "+2", "to_charge": "+1", "above_valence_edge_in_hse06_ev": 4.93, "below_conduction_edge_in_hse06_ev": 0.35}, {"from_charge": "+1", "to_charge": "0", "above_valence_edge_in_hse06_ev": 2.13, "below_conduction_edge_in_hse06_ev": 3.15}], "u_by_charge_in_hse06_ev": {"+1": 0.34}, "states_in_hse06": [{"charge": "+2", "unpaired_electrons": 0, "carriers": "bound", "lowest_of_the_charges_tried_at_fermi_levels": "below 0.07 eV", "correction_included_in_hse06_ev": 0.95, "new_bonds_between_anions": ["O49–O94 at 1.46 Å"], "trapped_pairs": [{"what": "two holes, in a new bond", "mainly_on": [{"atom": "O49", "bonds": "O at 1.46, Al at 1.93, Al at 2.00, Al at 2.10 Å"}, {"atom": "O94", "bonds": "O at 1.46, Al at 1.88, Al at 1.92 Å"}]}], "unpaired_electrons_tried_in_either_method": [0], "starts": {"HSE06": 2, "r²SCAN": 10}, "largest_force_ev_per_angstrom": 0.057, "relaxed_positions_of_atoms_that_moved_over_0.15_angstrom": {"Al2": [4.63, 4.26, 9.15], "Al24": [8.09, 4.34, 5.05], "Al36": [4.67, 3.76, 5.48], "Al42": [7.29, 4.16, 7.81], "O49": [6.77, 5.39, 6.31], "O68": [3.43, 4.96, 7.82], "O94": [5.69, 4.57, 6.84], "O96": [4.2, 2.34, 8.87], "O103": [7.73, 7.65, 7.49]}}, {"charge": "+1", "unpaired_electrons": 1, "carriers": "bound", "lowest_of_the_charges_tried_at_fermi_levels": "above 0.07 eV and below 0.41 eV", "correction_included_in_hse06_ev": 0.23, "atoms_with_most_spin": [{"atom": "O49", "spin": 0.6, "bonds": "Al at 1.83, Al at 1.91, Al at 2.02 Å"}, {"atom": "O94", "spin": 0.31, "bonds": "Al at 1.77, Al at 1.85, Al at 1.94 Å"}], "other_minima": [{"uncorrected_energy_over_this_in_hse06_ev": 0.36, "unpaired_electrons": 1}], "unpaired_electrons_tried_in_either_method": [1], "starts": {"HSE06": 6, "r²SCAN": 7}, "largest_force_ev_per_angstrom": 0.041, "relaxed_positions_of_atoms_that_moved_over_0.15_angstrom": {"Al42": [7.17, 4.22, 7.77], "O94": [5.43, 4.07, 7.16]}}, {"charge": "0", "unpaired_electrons": 0, "lowest_of_the_charges_tried_at_fermi_levels": "above 0.41 eV", "unpaired_electrons_tried_in_either_method": [0], "starts": {"HSE06": 2, "r²SCAN": 2}, "largest_force_ev_per_angstrom": 0.014}]}